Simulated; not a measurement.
{"film": "amorphous Ga–Zn oxide (Ga:Zn = 1:5)", "defect": "an oxygen vacancy", "method": "Plane-wave PAW DFT in VASP 6.6.1, with the potentials In_d, Ga_d_GW, Zn, O and H, at 450 eV, in a periodic amorphous cell of about 72 metal atoms, made self-consistent at the one k-point (¼, ¼, ¼). Each run begins with a rough one in PBEsol, which in a charged cell gives a BRMIX warning, as it starts from neutral atoms. Every run is a single point at a structure that r²SCAN relaxed in our DFT code, in a cell that a learned potential had quenched. A defect's structure is a minimum from a search about one site. It needn't be the lowest there, nor its charge the stable one. The cell has one defect for about 100 O, and a uniform background cancels any charge. Its O are matched to the perfect film's by the least movement, which also names any vacant site, and a distance from the defect is from the nearest of that site and its H. r²SCAN and LAK are meta-GGAs, and HSE06 is a screened hybrid. A shift is a core electron's binding energy, as XPS sees it, less its element's mean in the perfect cell. An initial-state shift has no hole, and is that of the depth of r²SCAN's 1s level, for the metals too. A shift with the hole comes from the cost in total energy of taking an electron from one atom's O 1s, In 3d, Ga 2p or Zn 2p shell and out of the cell, while the valence electrons relax, without spin, and the atoms and the other core electrons are held. That cost less the 1s level's depth is set against its mean over eight O, or two atoms of that metal, drawn at random from the perfect cell, and the difference is added to the initial-state shift. A defect's cell is aligned with the perfect one on the levels of the half of the atoms that lie furthest from the defect. The atoms described are any hydroxyl's O, the nearest metal to any H on metal and, where electrons are trapped, the nearby metal or pair of metals whose spheres gain most s electrons in r²SCAN. Beside an H, those must also match the metals that hold the electrons in our DFT code. If that leaves no O or no metal, the most changed one is added, which is that within 4 Å whose 1s level the defect moves most, up or down. In, Ga and Zn count as bonded to O within 2.65, 2.35 and 2.5 Å, and to H within 2.45, 2.2 and 2.25, and H to O within 1.3.", "film's_making": "The film is modelled by 7 cubic, periodic and stoichiometric cells of 150 atoms, with no surface and no hydrogen of their own. A learned potential cooled each from a melt, at 30 K/ps from 1,900 to 700 K, at no pressure. Most compositions were cooled more slowly, but those like this one then tend to crystallise. 1 more of this film's cells was dropped for beginning to crystallise. r²SCAN relaxed the cells to zero pressure, though a cube keeps a shear stress of about 1 GPa, and aged them: it put a vacancy (neutral, and +2) or a proton at each O, or a hydride beside each metal atom, relaxed, undid that and relaxed again, and kept any form that was over 0.04 eV lower with no O–O or metal–metal bond. A wider search can still find lower ones. A sputtered or ALD film isn't made so, and its structure may differ.", "known_errors": "An initial-state shift can have the wrong sign beside a defect: in our first 450 or so defects, r²SCAN's hole added 0.4 to 1.0 eV at a hydroxyl, and took 0.3 to 1.0 eV from a metal with trapped electrons, 0.2 ± 0.1 from a hydride's metal and 0.1 ± 0.2 from an O beside a vacancy. Beside a charged defect that was alone, with no free carriers, the shifts would be roughly 0.2 eV higher for each positive charge and lower for each negative one, which can be 100% of them, and that isn't added. The few drawn atoms leave the zero of the shifts with a hole unsure by about 0.04 eV, or 8% of a shift of 0.5 eV. In five defects' cells, a cutoff of 600 eV or four k-points moved r²SCAN's shifts by at most 0.01 eV, or 2% of their mean size. Between gases, such shifts were within about 5% of those of PySCF with all electrons, though each metal had only two or three gases. No larger cell was tried, and no second code has repeated a film.", "lab_check": "Against hydroxyls' measured O 1s shifts in eight crystalline hydroxides and oxyhydroxides, r²SCAN's were 14% (0.16 eV) off on average, mostly too small, which passes our bar of 25%. LAK's and HSE06's were 12% off. In amorphous InGaZnO₄, ZnGa₂O₄ and ZnAl₂O₄, seven separations of O 1s from a metal's line, less the same in that metal's own oxide, were 92% (0.23 eV) off in r²SCAN, which misses that bar, though the sources themselves scatter by 0.1 to 0.3 eV. The shifts of metal–metal bonds in GaSe and InSe had the right sign and were 33% too small, but are too few for a test. No shift at a vacancy or a hydride was checked.", "series": "XPS shifts: oxygen vacancies in amorphous Ga–Zn oxide (Ga:Zn = 1:5)", "cell": {"name": "cell 7, site 147", "atoms_with_no_defect": "Ga12 Zn60 O78", "side_Å": 12.29, "film's_density_g/cm³": 5.27}, "charge": "+2", "metals_about_the_vacant_site_in_the_perfect_film": "Zn4", "atoms_within_4_Å_of_the_defect_or_described_below,_by_their_numbers_in_this_cell,_xyz_in_Å": "the vacant site: 0.00 0.00 0.00; Zn 61: -0.14 1.47 -1.46; O 135: -0.26 2.34 0.20; Zn 46: -2.12 0.04 1.42; Zn 68: 2.00 -0.62 1.69; Zn 35: 0.68 -1.82 -1.97; O 147: -0.39 -0.39 -2.74; O 142: 0.51 -1.36 2.54; O 128: -2.12 -1.85 1.02; O 109: 2.49 1.24 1.65; Zn 71: 1.57 2.93 0.78; O 102: 2.49 -1.33 -1.99; O 93: -1.53 0.93 2.96; O 73: 1.28 1.69 -2.74; O 112: -0.47 -3.19 -1.35; O 101: -1.96 1.85 -2.24; Zn 64: -0.69 -2.86 1.92; Zn 38: -2.26 -2.70 -0.74; Zn 34: -2.39 0.02 -2.81; O 79: -3.76 0.45 0.51; Zn 49: -0.65 2.63 2.80; Zn 47: -0.20 -0.14 3.90; O 85: 3.72 -1.07 0.85", "atoms": [{"line": "O 1s of atom 147", "is": "the most changed O within 4 Å", "neighbours_(and_how_many_O_each_metal_has)": "Ga at 1.88 Å (4 O), Zn at 1.94 Å (4 O), Zn at 2.05 Å (4 O), Zn at 2.27 Å (4 O)", "from_the_defect_Å": 2.79, "in_the_perfect_film": "Ga at 1.84 Å (4 O), Zn at 1.98 Å (4 O), Zn at 2.00 Å (4 O)", "moved_from_there_Å": 0.52, "initial-state_shift_in_r²SCAN_eV": 0.2, "of_which_the_change_from_the_perfect_film_eV": 0.57, "shift_with_the_hole_eV": {"r²SCAN": 0.19, "LAK": 0.22, "HSE06": 0.22}}, {"line": "Zn 2p of atom 68", "is": "the most changed metal within 4 Å", "neighbours": "O at 1.87, 1.93 and 1.96 Å; nearest metal Zn at 2.72 Å", "from_the_defect_Å": 2.69, "in_the_perfect_film": "O at 1.96, 1.96, 2.03 and 2.14 Å; nearest metal Zn at 2.88 Å", "moved_from_there_Å": 0.68, "initial-state_shift_in_r²SCAN_eV": 0.97, "of_which_the_change_from_the_perfect_film_eV": 0.82, "shift_with_the_hole_eV": {"r²SCAN": 0.88, "LAK": 0.85, "HSE06": 0.94}}], "other_atoms_within_4_Å": {"columns": "the atom (and its neighbours), its distance from the defect in Å, its initial-state shift in r²SCAN, and the change in that from the perfect film, in eV", "rows": ["Zn 61 (4 O) 2.08 0.33 0.58", "O 135 (Zn3, was Zn4) 2.36 -0.10 -0.14", "Zn 46 (3 O, was 4 O) 2.55 0.72 0.79", "Zn 35 (4 O) 2.76 0.39 0.69", "O 142 (Zn4) 2.93 0.47 0.42", "O 128 (Zn4) 2.99 0.36 0.45", "O 109 (Zn4) 3.23 -0.05 0.12", "Zn 71 (4 O) 3.42 -0.25 -0.17", "O 102 (GaZn2) 3.45 -0.07 0.21", "O 93 (Zn4) 3.46 0.24 0.11", "O 73 (GaZn2) 3.47 -0.18 0.04", "O 112 (Zn4) 3.49 0.42 0.47", "O 101 (Zn4) 3.50 0.21 -0.06", "Zn 64 (4 O) 3.51 -0.18 0.18", "Zn 38 (4 O) 3.60 0.00 0.20", "Zn 34 (4 O) 3.69 0.18 0.12", "O 79 (Zn4) 3.82 0.22 0.30", "Zn 49 (4 O) 3.90 -0.25 -0.23", "Zn 47 (4 O) 3.91 -0.04 0.07", "O 85 (GaZn3) 3.96 0.40 0.32"]}, "initial-state_shifts_in_r²SCAN_of_the_cell's_77_O": {"mean_change_from_the_perfect_film_of_the_12_within_4_Å_eV": 0.23, "greatest_eV": {"here": 1.02, "at_the_same_sites_in_the_perfect_film": 0.79}, "number_over_+0.8_eV": {"here": 2, "at_the_same_sites_in_the_perfect_film": 0}}, "rough_addition_to_the_shifts_beside_the_defect_if_it_were_alone,_with_no_background_or_free_carriers,_as_a_point_charge_in_the_film's_calculated_static_permittivity_eV": 0.49, "mean_seconds_for_one_hole_on_16_vCPUs,_with_the_last_two_starting_from_r²SCAN's_orbitals": {"the start in PBEsol": 188, "r²SCAN": 245, "LAK": 256, "HSE06": 2252}, "run_times": ["r²SCAN ground state, with core levels and field gradients, in VASP, 2 runs (149 to 150 atoms): 501 to 791 s each on 16 vCPUs (Intel Xeon).", "single points with a core hole in r²SCAN, then LAK, then HSE06, in VASP, 2 runs (149 atoms): 2,832 to 3,052 s each on 16 vCPUs (Intel Xeon).", "LAK ground state, with core levels and field gradients, in VASP (149 atoms): 504 s on 16 vCPUs (Intel Xeon).", "HSE06 ground state, with core levels and field gradients, in VASP (149 atoms): 1,957 s on 16 vCPUs (Intel Xeon)."]}